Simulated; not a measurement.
{"formula": "Ba2B6O9(OH)4", "space_group": "P2_1", "property": "refractive index and optical absorption", "method": {"name": "r²SCAN by independent particles, moved to HSE06's gap, without excitons, local fields, phonons or spin–orbit coupling", "program": "dft", "known_error": "In our tests on 54 crystals with direct gaps over 1.2 eV, it missed the refractive index measured below the gap by 3% on average, while Abbe numbers were about a quarter too high, and absorption near the edge was often only half the measured."}, "notes": ["The onsets share the error of HSE06's gap. In our tests on 19 crystals other than halides to which it gave over 6 eV, HSE06 missed the measured gap, mostly an edge of absorption, by 0.65 eV on average, and was usually too narrow.", "The remaining notes are on the crystal's structure and ground state.", "The gap in r²SCAN is typically 20 to 30% too narrow, by our tests."], "structure": {"cell": {"a": 6.837, "b": 8.721, "c": 8.474, "beta": 100.68}, "sites": [["Ba", "2a", 0.1952, 0, 0.2822], ["Ba", "2a", 0.2458, 0.1397, 0.7638], ["H", "2a", 0.184, 0.8017, 0.6051], ["H", "2a", 0.3228, 0.5477, 0.7381], ["H", "2a", 0.3789, 0.8387, 0.0062], ["H", "2a", 0.4416, 0.2692, 0.2095], ["B", "2a", 0.0721, 0.3544, 0.0574], ["B", "2a", 0.0955, 0.3638, 0.3667], ["B", "2a", 0.1403, 0.6344, 0.0527], ["B", "2a", 0.355, 0.5699, 0.4089], ["B", "2a", 0.367, 0.463, 0.9636], ["B", "2a", 0.4577, 0.2935, 0.4526], ["O", "2a", 0.0083, 0.5158, 0.0344], ["O", "2a", 0.0375, 0.2944, 0.2075], ["O", "2a", 0.063, 0.7747, 0.0794], ["O", "2a", 0.0823, 0.8736, 0.5573], ["O", "2a", 0.162, 0.5273, 0.3614], ["O", "2a", 0.2507, 0.2705, 0.4657], ["O", "2a", 0.2669, 0.465, 0.7924], ["O", "2a", 0.2802, 0.337, 0.039], ["O", "2a", 0.3351, 0.6137, 0.0411], ["O", "2a", 0.4087, 0.7232, 0.4078], ["O", "2a", 0.4171, 0.9459, 0.0173], ["O", "2a", 0.4879, 0.721, 0.6908], ["O", "2a", 0.4973, 0.962, 0.5481]], "relaxed_in": "r²SCAN", "starting_structure": "a measured one from the Crystallography Open Database"}, "values": {"refractive_index_at_long_wavelengths": 1.64, "electronic_permittivity": 2.68, "refractive_index_at_589_nm": 1.65, "refractive_index_at_589_nm_by_polarisation": {"at 14° from c": 1.63, "at 24° from a": 1.65, "along b": 1.66}, "birefringence_at_long_wavelengths": 0.034, "birefringence_at_589_nm": 0.035, "abbe_number": 83, "onset_of_direct_absorption_at_1_per_μm_eV": 7.88, "onset_above_band_gap_eV": 0.65, "onset_of_direct_absorption_at_10_per_μm_eV": 8.55, "direct_absorption_at_589_nm_per_μm": 0, "efficiency_of_an_ideal_solar_cell_0.5_μm_thick_by_direct_absorption_percent": 0.0}, "ground_state": {"method": "r²SCAN", "program": "dft", "energy_above_hull_meV_per_atom": 0, "magnetic_order": "none"}, "notes_on_the_results": {"notes": ["Every transition is moved up by 1.18 eV, which makes the least direct gap 7.23 eV, as in HSE06. That is also its band gap.", "The transition across r²SCAN's least direct gap, at Γ, is weak: its Kane energy 2|p|²/m is 0.02 eV, as a mean over polarisations. The first transition at that point whose mean Kane energy is 1 eV or more lies 1.99 eV higher.", "Direct absorption that is under 1 per μm, but can still matter in a thick piece, begins at the least direct gap of 7.23 eV.", "Some polarisation reaches 1 per μm at 7.86 eV, and at 7.98 eV all of them do, a spread of 0.12 eV. The first polarisation lies at 4° from c and the last nearly perpendicular to the bc plane, 86° apart.", "Up to 14 eV, the mean ε₂, smoothed, has a peak of 2.7 at 10.5 eV."]}, "run_times": {"this_property": ["HSE06 single point with band energies (50 atoms, 12 k-points, bands at 7 k-points): 56 s on 16 vCPUs (AMD EPYC).", "r²SCAN single point with independent-particle optics, 2 runs (50 atoms, 36 k-points): 25 s (1 k-point for the optics, 108 empty bands) and 7.4 min (148 empty bands) on 16 vCPUs (AMD EPYC).", "Together these used 2.3 vCPU-hours."]}}